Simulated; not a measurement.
{"formula": "Cu2BS3", "space_group": "Cc", "property": "surface energy and work function", "of": {"face": "(0 1 0)", "termination": "BS2, with Cu at 0.18 Å beneath it as cut"}, "method": {"name": "r²SCAN on a slab", "program": "dft", "known_error": "In our r²SCAN tests, work functions were 0.2 eV too low on average and up to 0.7 (37 faces of 16 crystals), and five elements' mean surface energies within 21% of measurement; compounds' are untested."}, "notes": ["The surface stress is rough: in our test on one face of a metal, it went from 0.8 to 1.9 N/m with the mesh and the thickness.", "The cut breaks 5.9 B–S (1.97 Å) and 5.9 Cu–S (2.25 Å) bonds per nm², for the two new faces together.", "The slab is bare and stoichiometric. A learned potential (PET-OMat) chose its cut and starting positions, from which r²SCAN relaxed it. A reconstruction may have been missed, and no other thickness was tried."], "structure": {"cell": {"a": 6.035, "b": 10.742, "c": 5.873, "beta": 107.24}, "sites": [["Cu", "4a", 0, 0.0911, 0], ["Cu", "4a", -0.0001, 0.2518, 0.5003], ["B", "4a", 0.0122, 0.4249, 0.0125], ["S", "4a", 0.3428, 0.4193, 0.1058], ["S", "4a", 0.3894, 0.2235, 0.6057], ["S", "4a", 0.3974, 0.0683, 0.1546]], "relaxed_in": "r²SCAN", "starting_structure": "a guess, made by putting other elements into another crystal's structure, and relaxing or resizing it with learned potentials", "slab": {"atoms": 24, "thickness_A": 10.7, "surface_cell": {"a": 5.87, "b": 6.04, "gamma": 107.2}}}, "values": {"surface_energy_J_per_m2": 0.44, "work_function_eV": 5.85, "tensile_surface_stress_averaged_over_directions_N_per_m": 0.2, "outer_atoms_move_out_from_slab_middle_A": {"S": {"least": 0.06, "greatest": 0.16}, "B": -0.47}}, "ground_state": {"method": "r²SCAN", "program": "dft", "energy_above_hull_meV_per_atom": 2, "magnetic_order": "none"}, "notes_on_the_results": {"notes": ["The remaining notes are on the crystal's structure and ground state.", "An estimate puts this formula's other structure higher. It rests on a stored DFT result in the DFT code's r²SCAN+rVV10, shifted by a fit to the scale of the DFT code's r²SCAN. Only the shift depends on a structure that a learned potential relaxed."]}, "run_times": {"this_property": ["The learned potential PET-OMat, first guess at the structure, which DFT may not use (12 atoms): 18 s on 4 vCPUs (AMD EPYC).", "The learned potential PET-OMat, screening and relaxations of candidate slabs, 3 runs (at most 112 atoms): from 69 s (1 face) to 5.8 min (14 faces) on 16 vCPUs (AMD EPYC), summing to 9.8 min.", "r²SCAN relaxation in a fixed cell, 4 runs (cell with vacuum): from 43 s (24 atoms, 42 k-points, 5 steps) to 8.6 min (72 atoms, 24 k-points, 6 steps) on 16 vCPUs (Intel Xeon), summing to 12 min.", "r²SCAN single point, 8 runs: from 33 s (12 atoms, 972 k-points) to 5.1 min (72 atoms, 45 k-points, cell with vacuum) on 16 vCPUs (Intel Xeon), summing to 15 min.", "Together these used 9.9 vCPU-hours.", "These runs were for 4 cuts of its faces together."]}}